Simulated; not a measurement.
{"formula": "C10H16Cl2N4", "space_group": "C2/c", "property": "effective masses", "method": {"name": "r²SCAN+rVV10 without spin–orbit coupling or phonons, as the bare bands' conductivity masses, averaged over each edge's carriers at 300 K", "program": "The DFT code and BoltzTraP2 26.3.1"}, "notes": ["A carrier's mass is the harmonic mean over directions.", "The distance to the next band is the least at one k-point, among the states within 0.1 eV of the edge.", "Coordinates of k are in the reciprocal axes of the conventional cell.", "The remaining notes are on the crystal's structure and ground state.", "In a crystal of molecules, the gap in r²SCAN+rVV10 was typically 35 to 45% narrower than by G₀W₀ in our tests."], "values": {"electron_mass_mₑ": 6.7, "electron_masses_by_direction_mₑ": {"along a": 4.6, "along b": 6.9, "normal to the ab plane": 12}, "electron_density_of_states_mass_mₑ": 8.6, "effective_density_of_conduction_states_at_300_K_per_cm3": 6.3e+20, "conduction_bottom_at": "near k = (0, 0.31, 0)", "distance_to_the_next_conduction_band_eV": 0.0, "hole_mass_mₑ": 3.5, "hole_masses_by_direction_mₑ": {"along b": 1.3, "at 5° from a": 12, "at 5° from the normal to the ab plane": 47}, "hole_density_of_states_mass_mₑ": 8.0, "effective_density_of_valence_states_at_300_K_per_cm3": 5.7e+20, "valence_top_at": "zone-boundary point k = (0.5, 0.5, 0)", "distance_to_the_next_valence_band_eV": 0.0}, "structure": {"cell": {"a": 15.471, "b": 8.052, "c": 9.949, "beta": 101.35}, "sites": [["C", "8f", 0.0174, 0.063, 0.3272], ["C", "8f", 0.0816, 0.2056, 0.3698], ["C", "8f", 0.1025, 0.2728, 0.6174], ["C", "8f", 0.1982, 0.0939, 0.5631], ["C", "8f", 0.2186, 0.1186, 0.701], ["H", "8f", 0.0372, 0.0746, 0.1181], ["H", "8f", 0.051, 0.0543, 0.8588], ["H", "8f", 0.0489, 0.3263, 0.3591], ["H", "8f", 0.0467, 0.3553, 0.6076], ["H", "8f", 0.1324, 0.2066, 0.3077], ["H", "8f", 0.1527, 0.2736, 0.8293], ["H", "8f", 0.23, 0.0168, 0.4987], ["H", "8f", 0.2281, 0.4266, 0.2209], ["N", "8f", 0.126, 0.1919, 0.5132], ["N", "8f", 0.1581, 0.2305, 0.7318], ["Cl", "8f", 0.1191, 0.354, 1.0015]], "relaxed_in": "r²SCAN+rVV10", "starting_structure": "a measured one from the Crystallography Open Database"}, "ground_state": {"method": "r²SCAN+rVV10", "program": "dft", "energy_above_hull_meV_per_atom": 175, "magnetic_order": "none"}, "notes_on_the_results": {"notes": ["The remaining notes are on the crystal's structure and ground state.", "Its volume ends 6% smaller than in the measured structure from which it began. The calculation leaves out thermal and zero-point expansion."], "on_the_method": {"known_error": "We have no test on crystals of molecules or on bands as narrow as its electrons' and holes', whose masses depend strongly on the functional, and whose real carriers often hop as small polarons."}}, "run_times": {"this_property": ["r²SCAN+rVV10 single point with band energies, 6 runs (64 atoms, 18 k-points): from 5 s (bands at 1 k-point) to 44 s (bands at 320 k-points) on 16 vCPUs, summing to 2.8 min.", "BoltzTraP2, band interpolation and Boltzmann transport (64 atoms, 13 bands, 489 irreducible k-points): 5 s on 4 vCPUs (AMD EPYC).", "Together these used 46 vCPU-minutes."]}}